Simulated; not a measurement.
{"formula": "La3Mo4O16F", "space_group": "P-1", "property": "relaxed structure and formation energy", "method": {"name": "r²SCAN", "program": "dft", "known_error": "On oxides and halides in our tests, it missed measured formation enthalpies by 0.07 eV per atom and volumes by 1% on average. Its competing phases and elements may have used any of our builds. Put on one zero, their energies agreed within 0.13 meV per atom in nine of ten, but about one magnetic run in fifty ended in another state."}, "notes": ["A learned potential took the relaxation's first steps, and DFT finished it. No distortion of lower symmetry was looked for, except any that an order of spins or orbitals brings, so the crystal may be unstable against one.", "The hull is built from a list of measured and predicted phases of these elements, in the same method. Most of those were relaxed by a learned potential and then loosely by DFT, which in a few left the potential's cell as it was.", "In our tests the cohesive energies of 22 transition metals missed by 0.4 eV per atom on average, and a compound carries its elements' errors in proportion.", "A label such as La1 counts that element's sites, in the structure's order.", "The formation energy is relative to double hcp La, bcc Mo, O₂ molecules and F₂ molecules.", "Our list of phases has no other structure of this formula, so none was compared.", "In a wide-gap oxide of Ti, V, Nb, Ta, Mo or W, the gap in r²SCAN is typically 0 to 15% below the measured edge of absorption, by our tests."], "values": {"formation_energy_eV_per_atom": -2.827, "energy_above_hull_meV_per_atom": 8, "cohesive_energy_eV_per_atom": 6.19, "band_gap_eV": 4.0, "gap_is_direct": true, "least_direct_gap_eV": 4.0, "density_g_per_cm3": 4.8, "volume_Å3_per_atom": 15.5, "magnetic_order": "none", "dimensions_of_bonding": 3, "is_polar": false, "nearest_neighbours_Å": {"Mo–O": 1.74, "La–O": 2.41, "La–F": 2.44}, "neighbours": {"La1": "8 O at 2.42 to 2.99 Å and 1 F at 2.44 Å [1 more O at 3.51 Å]", "La2 and La3": "8 O at 2.41 to 2.85 Å and 1 F at 2.50 to 2.51 Å", "Mo1, Mo2 and Mo4": "4 O at 1.74 to 1.80 Å [MoO₄ tetrahedron, angles 99 to 115°]", "Mo3": "5 O (4 at 1.74 to 1.82 and 1 at 2.37 Å)", "O1": "1 Mo at 1.80 Å and 3 La (2 at 2.71 and 1 at 2.82 Å)", "O2, O5, O7, O9, O11, O12, O15 and O16": "1 Mo at 1.74 to 1.76 Å and 1 La at 2.41 to 2.55 Å", "O3, O8, O10 and O13": "1 Mo at 1.77 to 1.82 Å and 2 La at 2.49 to 2.72 Å", "O4": "1 Mo at 1.74 Å and 2 La at 2.85 and 2.99 Å", "O6": "1 Mo at 1.78 Å and 2 La at 2.45 and 2.81 Å", "O14": "2 Mo at 1.81 and 2.37 Å and 1 La at 2.57 Å", "F": "3 La (1 at 2.44, 1 at 2.50 and 1 at 2.51 Å)"}, "shortest_distances_of_other_pairs_Å": {"Mo–Mo": 3.37, "La–Mo": 3.49}, "lowest_mixture_of_other_formulas": [{"formula": "La2Mo3O12", "space_group": "C2/c", "share_of_atoms": 0.944, "formation_energy_eV_per_atom": -2.736, "structure_is_from": "the Materials Project"}, {"formula": "LaF3", "space_group": "P-3c1", "share_of_atoms": 0.056, "formation_energy_eV_per_atom": -4.508, "structure_is_from": "the Materials Project"}], "energy_above_that_mixture_meV_per_atom": 8}, "structure": {"cell": {"a": 7.255, "b": 7.461, "c": 14.74, "alpha": 102.36, "beta": 101.33, "gamma": 100.24}, "sites": [["La", "2i", 0.1085, 0.1643, 0.2389], ["La", "2i", 0.2162, 0.7206, 0.3774], ["La", "2i", 0.2797, 0.6555, 0.1052], ["Mo", "2i", 0.1603, 0.4255, 0.8309], ["Mo", "2i", 0.2286, 0.2598, 0.4883], ["Mo", "2i", 0.3089, 0.0918, 0.015], ["Mo", "2i", 0.4003, 0.9246, 0.6715], ["O", "2i", 0.0291, 0.7859, 0.2139], ["O", "2i", 0.0697, 0.2275, 0.5616], ["O", "2i", 0.0915, 0.5448, 0.9321], ["O", "2i", 0.1249, 0.543, 0.7412], ["O", "2i", 0.1429, 0.9613, 0.9081], ["O", "2i", 0.164, 0.4168, 0.4186], ["O", "2i", 0.191, 0.9176, 0.7151], ["O", "2i", 0.2086, 0.0572, 0.3921], ["O", "2i", 0.24, 0.3051, 0.0436], ["O", "2i", 0.2631, 0.9957, 0.1141], ["O", "2i", 0.3346, 0.8928, 0.5466], ["O", "2i", 0.3951, 0.388, 0.8611], ["O", "2i", 0.4349, 0.8498, 0.2765], ["O", "2i", 0.4505, 0.8272, 0.0001], ["O", "2i", 0.4635, 0.3375, 0.5595], ["O", "2i", 0.4752, 0.2444, 0.3], ["F", "2i", 0.2317, 0.4854, 0.2309]], "relaxed_in": "r²SCAN", "before_relaxation": {"source": "a calculated one from the Materials Project", "space_group": "P-1", "cell": {"a": 7.338, "b": 7.528, "c": 14.869, "alpha": 102.5, "beta": 101.19, "gamma": 100.25}, "sites": [["La", "2i", 0.1103, 0.1615, 0.239], ["La", "2i", 0.2193, 0.7229, 0.3781], ["La", "2i", 0.2804, 0.654, 0.1054], ["Mo", "2i", 0.1614, 0.4267, 0.8306], ["Mo", "2i", 0.2276, 0.2624, 0.489], ["Mo", "2i", 0.3086, 0.088, 0.0141], ["Mo", "2i", 0.3984, 0.9242, 0.6721], ["O", "2i", 0.0296, 0.7859, 0.2155], ["O", "2i", 0.0663, 0.2284, 0.5621], ["O", "2i", 0.0913, 0.5453, 0.9331], ["O", "2i", 0.1254, 0.5462, 0.7409], ["O", "2i", 0.1421, 0.9593, 0.906], ["O", "2i", 0.1653, 0.4218, 0.4191], ["O", "2i", 0.1871, 0.9187, 0.7153], ["O", "2i", 0.2085, 0.0584, 0.3916], ["O", "2i", 0.2421, 0.3047, 0.0435], ["O", "2i", 0.2571, 0.9924, 0.1141], ["O", "2i", 0.3355, 0.8906, 0.5459], ["O", "2i", 0.3981, 0.3901, 0.8606], ["O", "2i", 0.432, 0.8501, 0.2756], ["O", "2i", 0.4494, 0.8285, 0.0026], ["O", "2i", 0.4629, 0.3387, 0.5613], ["O", "2i", 0.4781, 0.2462, 0.2987], ["F", "2i", 0.2318, 0.4847, 0.2319]]}}, "notes_on_the_results": {"notes": ["Through its 8 O and 1 F, La1 shares a face with 1 La, edges with 2 La and 1 Mo, and corners with 1 La and 6 Mo. Through its 8 O and 1 F, La2 shares faces with 2 La, edges with 1 La and 1 Mo, and corners with 6 Mo. Through its 8 O and 1 F, La3 shares a face with 1 La, edges with 2 La and 2 Mo, and corners with 1 La and 5 Mo. Through its 4 to 5 O, each Mo shares edges with 0 to 2 La and 0 to 1 Mo, and corners with 4 to 5 La.", "The relaxed crystal is itself among the listed phases, one from the Materials Project, and the Materials Project or the COD lists a sample in its space group.", "No moments survive from a start with parallel spins.", "The band gap is direct, at the zone-boundary point k = (0.5, −0.5, 0.5). The valence bands are as high at the zone-boundary point k = (0.5, −0.5, 0), to within 0.01 eV. Here k is in the reciprocal axes of the conventional cell."]}, "run_times": {"relaxation_and_ground_state": ["The learned potential PET-MAD, first guess at the structure, which DFT may not use (48 atoms): 17 s on 4 vCPUs (AMD EPYC).", "r²SCAN single point, 2 runs (48 atoms): 21 s (18 k-points, spin-polarised) and 31 s (60 k-points) on 16 vCPUs (AMD EPYC).", "r²SCAN relaxation (48 atoms, 18 k-points, 8 steps): 40 s on 16 vCPUs (Intel Xeon).", "r²SCAN single point with band energies, 2 runs (48 atoms, 18 k-points): 50 s (bands at 75 k-points) and 54 s (bands at 67 k-points) on 16 vCPUs (AMD EPYC).", "Together these used 53 vCPU-minutes."]}}